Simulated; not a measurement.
{"what": "Modifying a surface, as before an etch: added O, on bare Pd(111)", "coverage": "1 O atom in the cell, which is 1.3 per nm², or 1/12 for each (1×1) cell of the unreconstructed face", "series": "The coverage changes, through 1, 3, 4, 6, 9, 12 and 18 in the cell.", "method": "Plane-wave PAW DFT in our DFT code, with a smooth cutoff centred on 570 eV, a shifted 4×4 mesh, a dipole correction, and Gaussian smearing of 0.2 eV, extrapolated to zero. Slabs and gases were relaxed in r²SCAN+rVV10. RPBE and rev-vdW-DF2 are single points on the r²SCAN+rVV10 structures and lattice, and of those only rev-vdW-DF2 has dispersion. The cell keeps the untreated lattice, so a modified layer can be strained. Energies have no zero-point, thermal or spin–orbit terms, and none is a barrier. Each slab's energy had a search for lower electronic states, spin-polarised ones included. Each gas is the lowest of a few shapes, in each functional's own lowest spin, which needn't be the measured ground state.", "starting_surface": "Pd₆₀, over 78.6 Å². The slab was cut from the bulk crystal, with 5 atomic layers. The lowest 2 are held at the bulk's places.", "search": "Basin hopping with short anneals, on the learned potentials PET-MAD-XS and PET-MAD-S (1.6), which have no spin, tried 6,952 structures, with the added atoms on the surface, in its bonds and beneath it. The lowest structures with other added elements were also tried here, first on a learned potential. The surface's own atoms could move, but none was added or lost. A structure didn't count if a molecule had come off, if two like added atoms had bonded, if one lay among the held atoms, or if it stood over 6 Å above the starting top. DFT calculated 5 of them and relaxed 2, with PET-MAD-S choosing the optimiser's steps. The lowest in this cell needn't be the real surface's form, nor one that it can reach.", "known_errors": "This kind's check against measurements passed for structures, and missed for energies and levels. In r²SCAN+rVV10, 25 bond lengths of adatoms on metals, Si and Ge were off by a mean 1.3% (0.03 Å), and the commonest site was right in all 30 layers, though for I on Ni(100) the lowest structure was a rebuilt one, and not the measured overlayer. It overbound H, O, Cl and I on metals by a mean 12% of the bond to the free atom (0.41 eV in 14 cases, against a mark of 8%), and by 28% in the four with a halogen. On those 14, rev-vdW-DF2 erred by 12% and RPBE by 5%. They take the lowest calculated coverage, which can be below the measured one. In r²SCAN+rVV10, eight changes of a work function, ionisation energy or electron affinity were off by a mean 38% (0.51 eV, against a mark of 25%), and 11 of 12 measured signs were right. The largest error was 87% (2.6 eV), for O on diamond, where the search found a rebuilt layer that the real surface needn't have. Against nine measured enthalpies of reactions among main-group gases, the bare electronic energies were off by a mean 2% (0.16 eV) in r²SCAN+rVV10, 8% in RPBE, 5% in rev-vdW-DF2 and 2% in HSE06. Against four of tungsten's fluorides, which also lack spin–orbit coupling, r²SCAN+rVV10 overbound by a mean 7% (0.9 eV). Removal energies haven't been checked against measurements, and aren't etch rates. They can jump by several eV between coverages, with how well the hole heals. Of about 1,600 whose remaining atoms another calculation also reached, a fifth were over 10% lower with the rest in its lowest known form. RPBE's removal energies can be far below the others'. In one test each on Si, TiN and HfO₂, relaxing the slabs in RPBE at its own volume raised them by 1, 5 and 19% (up to 0.65 eV), which closed under a fifth of that difference. A second search, twice as hard and from another seed, ended over 0.05 eV a cell above or below the first in 3 of 78 plain overlayers, and in 33 of 76 rebuilt layers. Those 33 differed by a median 3% of the mean reaction energy (0.04 eV), and four by over 10%. On the same structures and one k-point, VASP differed from our DFT code by a mean 0.7% in both 173 reaction energies (0.01 eV) and 100 removal energies (0.03 eV).", "doubts": ["Some of these results are doubtful; see the notes after them."], "lowest_structure_in_r²SCAN+rVV10": "The added atoms lie on the surface, and break none of its back bonds.", "reaction_energies_eV (negative is downhill)": [{"reaction": "1/2 O₂(g) → O(surface)", "mean_from_the_starting_surface": {"r²SCAN+rVV10": -1.35, "RPBE": -0.85, "rev-vdW-DF2": -1.4}, "methods_on_its_sign": "they agree"}, {"reaction": "O(g) → O(surface)", "mean_from_the_starting_surface": {"r²SCAN+rVV10": -4.18, "RPBE": -3.74, "rev-vdW-DF2": -4.48}, "methods_on_its_sign": "they agree"}, {"reaction": "H₂O(g) → O(surface) + H₂(g)", "mean_from_the_starting_surface": {"r²SCAN+rVV10": 1.13, "RPBE": 1.52, "rev-vdW-DF2": 1.02}, "methods_on_its_sign": "they agree"}], "taking_off_an_atom": {"about": "The energy to take one atom of the surface into the gas, alone or with ligands from within 5 Å. PET-MAD-S ranked up to 12 unlike atoms that have enough within that reach, mostly with only their own and the nearest others, and DFT relaxed what the easiest of those left behind. That had no further search, so each value is an upper bound on its reaction's energy in this cell. A lone atom was taken from a modified site. Bonds and moves are net changes, since a like atom can drop into the hole. Only these products were tried.", "from_this_surface": [{"leaves_as": "Pd(g)", "its_unpaired_electrons_in_r²SCAN+rVV10": 0, "energy_eV": {"r²SCAN+rVV10": 5.73, "RPBE": 3.99, "rev-vdW-DF2": 5.21}, "methods_on_the_sign": "they agree", "bonds_cut": {"Pd–Pd": 9, "Pd–O": 1}, "atoms_tried": 1, "largest_move_of_the_rest_Å": 0.17, "doubts": ["Some of these results are doubtful; see the notes after them."], "notes_on_the_results": {"doubts": ["It's magnetic in r²SCAN+rVV10 (22.5 μB over all atoms) but hardly or not at all in RPBE, so that may be r²SCAN's known excess of magnetism.", "In r²SCAN+rVV10 the program warned of: unconfirmed state.", "In RPBE the program warned of: unconfirmed state.", "In rev-vdW-DF2 the program warned of: unconfirmed state."]}}, {"leaves_as": "PdO(g)", "its_unpaired_electrons_in_r²SCAN+rVV10": 2, "energy_eV": {"r²SCAN+rVV10": 6.47, "RPBE": 4.63, "rev-vdW-DF2": 6.09}, "methods_on_the_sign": "they agree", "bonds_cut": {"Pd–Pd": 9, "Pd–O": 3}, "its_ligands": "It had none of its 1 ligand, and took 1 from other atoms.", "atoms_tried": 3, "largest_move_of_the_rest_Å": 0.12, "doubts": ["Some of these results are doubtful; see the notes after them."], "notes_on_the_results": {"doubts": ["It's magnetic in r²SCAN+rVV10 (23.8 μB over all atoms) but hardly or not at all in RPBE, so that may be r²SCAN's known excess of magnetism.", "In r²SCAN+rVV10 the program warned of: unconfirmed state.", "In RPBE the program warned of: unconfirmed state.", "In rev-vdW-DF2 the program warned of: unconfirmed state."]}}], "from_the_starting_surface": [{"leaves_as": "Pd(g)", "its_unpaired_electrons_in_r²SCAN+rVV10": 0, "energy_eV": {"r²SCAN+rVV10": 5.48, "RPBE": 3.9, "rev-vdW-DF2": 4.99}, "methods_on_the_sign": "they agree", "bonds_cut": {"Pd–Pd": 9}, "atoms_tried": 1, "largest_move_of_the_rest_Å": 0.06, "doubts": ["Some of these results are doubtful; see the notes after them."], "notes_on_the_results": {"doubts": ["It's magnetic in r²SCAN+rVV10 (23.8 μB over all atoms) but hardly or not at all in RPBE, so that may be r²SCAN's known excess of magnetism.", "In r²SCAN+rVV10 the program warned of: unconfirmed state.", "In RPBE the program warned of: unconfirmed state.", "In rev-vdW-DF2 the program warned of: unconfirmed state."]}}]}, "the_modified_layer": {"about": "All in r²SCAN+rVV10, as means over each group. For the surface's own atoms, two numbers are the values before and after the modification. Bonds are judged by distance. A back bond joins two of the starting surface's atoms, other than H and terminal groups, and counts as broken once it's 25% longer or another atom has gone into it. ICOHP (more negative for a stronger covalent bond, and not a bond energy) and the bond order ICOBI come from our DFT code's own, still provisional projection, and compare only between bonds of the same elements. Bader's charges are left out where their basins are in doubt. Löwdin's depend on the projection, and show only trends.", "added_atoms": [{"atoms": "1 O, bonded to 3 Pd, in an fcc hollow", "height_over_those_Å": 1.08, "Bader_charge_e": -0.74, "Löwdin_charge_e": -0.64, "O–Pd": {"length_Å": 1.978, "ICOHP_eV": -3.07, "ICOBI": 0.42}}], "lowest_and_highest_added_atom_over_the_starting_top_Å": [1.14, 1.14], "mean_distance_to_the_nearest_like_added_atom_Å": {"O": 9.53}, "the_surface's_atoms": [{"atoms": "3 Pd, bonded to 1 O of the added atoms", "rise_Å": 0.06, "Bader_charge_e": [-0.04, 0.23], "change_of_Löwdin_charge_e": 0.26, "size_of_the_Hirshfeld_moment_μB": [0.35, 0.13], "back_bonds_an_atom": {"before": 9.0, "kept": 9.0}, "kept_back_bonds": {"to": "Pd", "length_Å": [2.754, 2.787], "ICOHP_eV": [-0.91, -0.77], "ICOBI": [0.171, 0.15]}}], "broken_back_bonds_in_the_cell": 0, "the_cell's_net_and_summed_absolute_moments_μB": {"before": [24.22, 24.2], "after": [22.35, 22.3]}}, "levels_eV": {"work_function_before_and_after": {"r²SCAN+rVV10": [5.26, 5.45], "RPBE": [5.03, 5.18], "rev-vdW-DF2": [5.5, 5.65]}, "its_change": {"r²SCAN+rVV10": 0.19, "RPBE": 0.15, "rev-vdW-DF2": 0.15}}, "other_structures": {"others_that_r²SCAN+rVV10_relaxed_to_within_0.01_to_0.2_eV_a_cell": 0, "some_with_other_sites_or_bonds (which needn't be the next lowest)": [{"r²SCAN+rVV10_energy_above_this_one_eV_a_cell": 0.34, "added_atoms": "1 O bonded to 3 Pd. Broken bonds of the surface's own: 20. New ones: 20."}]}, "structure": {"about": "Relaxed in r²SCAN+rVV10, in Cartesian Å, and without its 36 deepest atoms.", "cell": [[9.529, 0.0, 0.0], [-4.765, 8.253, 0.0], [0.0, 0.0, 28.0]], "added": ["O 4.77 5.50 12.12"], "others": ["Pd -3.11 5.50 11.04", "Pd 3.94 6.94 11.04", "Pd 3.94 4.07 11.04", "Pd -0.79 1.39 10.97", "Pd 6.34 0.01 10.97", "Pd -0.78 6.89 10.97", "Pd 3.97 1.37 10.97", "Pd -0.78 4.12 10.97", "Pd 1.58 2.75 10.97", "Pd 1.56 5.50 10.96", "Pd 6.37 2.73 10.96", "Pd 1.60 0.02 10.96", "Pd 3.19 8.24 8.75", "Pd 3.19 2.77 8.75", "Pd -1.61 5.50 8.75", "Pd -3.97 6.88 8.72", "Pd 5.56 4.13 8.72", "Pd 3.18 5.50 8.72", "Pd 0.79 6.88 8.71", "Pd 7.94 2.75 8.71", "Pd 0.80 1.38 8.71", "Pd 3.18 0.01 8.71", "Pd 0.79 4.13 8.71", "Pd 5.56 1.37 8.71"]}, "notes_on_the_results": {"doubts": ["It's magnetic in r²SCAN+rVV10 (22.3 μB over all atoms) but hardly or not at all in RPBE, so that may be r²SCAN's known excess of magnetism.", "In r²SCAN+rVV10 the program warned of: unconfirmed state.", "In RPBE the program warned of: unconfirmed state.", "In rev-vdW-DF2 the program warned of: unconfirmed state.", "Of the starting surface: It's magnetic in r²SCAN+rVV10 (24.2 μB over all atoms) but hardly or not at all in RPBE, so that may be r²SCAN's known excess of magnetism."]}, "run_times": ["r²SCAN+rVV10 relaxation of the starting surface in our DFT code, with other functionals' single points (60 atoms): 1,795 s on 16 vCPUs (AMD EPYC).", "r²SCAN+rVV10 relaxations of a gas in our DFT code, with other functionals' single points, 6 runs (1 to 3 atoms): 29 to 807 s each on 8 vCPUs (AMD EPYC).", "relaxations with the treatment undone, on the learned potential PET-MAD-S (1.6): 27 s on 32 vCPUs (Intel Xeon).", "r²SCAN+rVV10 relaxations of the surfaces that products leave behind, in our DFT code, with other functionals' single points, 2 runs (59 to 60 atoms): 1,076 to 2,197 s each on 32 vCPUs (AMD EPYC).", "basin hopping on the learned potentials PET-MAD-XS and PET-MAD-S (1.6), 2 runs (61 atoms): 599 to 720 s each on 16 vCPUs (AMD EPYC).", "r²SCAN+rVV10 relaxations of a coverage's candidates in our DFT code, with other functionals' single points (61 atoms): 2,726 s on 32 vCPUs (AMD EPYC).", "relaxations with a learned potential, and not DFT (61 atoms): 1 s on one shared H100."]}